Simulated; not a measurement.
{"formula": "Sr2CaRh4Sb3", "space_group": "P-4m2", "property": "orbital make-up of the electronic states", "method": {"name": "r²SCAN, with Löwdin's projections of the states", "program": "our DFT code", "known_error": "In our tests on 61 crystals, our DFT code and VASP agreed within 0.05 eV on a centre and 1 point on a share nine times in ten, but another choice of orbitals often changes a share by 10 to 60% of itself, and typically moves a centre by 0.1 eV, or by 0.3 for an early metal's d and 0.7 for a metal's p."}, "notes": ["Our DFT code projects the states on free atoms' orbitals, made orthogonal by Löwdin's method, and our own script averages over energy, so counts and shares are approximate.", "A shell's centre is the mean energy of the middle 80% of its filled states, over all its element's atoms, and its marks are the means around their 10% and 90% points. Its count includes its share of the bonds, so a formally empty shell has one too.", "Energies are from the Fermi level, and states are counted down to −12 eV, or −17 for Sb 5s and Sb 5p. A shell may have gaps between its marks, so its centre is a mean and needn't be a level. Weight in a distant band can pull a mark far out, and the centre too.", "Densities of states are of both spins, and are converged to about 5%, except beside narrow peaks and in dips. Those at the Fermi level are averaged over about 0.1 eV, so beside a steep edge they take in its tail.", "The rest of the states lies in shells that aren't named, such as most elements' outer s, or in no orbital, as between the atoms. Most metals' empty p shells aren't projected on, so their neighbours' counts and shares take in part of that weight.", "The empty d shells of Sr and Ca are projected on for the shares, and not for the counts.", "The d shells of Sr and Ca are wide enough to take in part of the neighbours' states, so their weight at the Fermi level can be too high.", "These states are calculated without spin–orbit coupling, which would split Sb 5p."], "values": {"filled_shells": {"Rh 4d": {"electrons_per_atom": 8.7, "centre_eV": -2.28, "lower_mark_eV": -4.1, "upper_mark_eV": -1.1}, "Sb 5s": {"electrons_per_atom": 1.6, "centre_eV": -10.06, "lower_mark_eV": -10.6, "upper_mark_eV": -6.5}, "Sb 5p": {"electrons_per_atom": 3.7, "centre_eV": -3.54, "lower_mark_eV": -5.0, "upper_mark_eV": -0.7}}, "states_at_the_fermi_level_per_eV_per_atom": 0.65, "mean_states_per_eV_per_atom_in_ranges_from_the_fermi_level": {"−1.5 to 0 eV": 0.61, "−0.3 to 0 eV": 0.68, "0 to 0.3 eV": 0.55, "0 to 1.5 eV": 0.47}, "shares_at_the_fermi_level_percent": {"Rh 4d": 46, "Sb 5p": 28, "Sr 4d": 14, "Ca 3d": 4, "Sb 5s": 1, "the rest": 8}, "states_at_the_fermi_level_per_eV_per_atom_of_its_element": {"Sr 4d": 0.46, "Ca 3d": 0.24, "Rh 4d": 0.75, "Sb 5s": 0.028, "Sb 5p": 0.6}}, "structure": {"cell": {"a": 4.452, "c": 11.28}, "sites": [["Sr", "2g", 0, 0.5, 0.2584], ["Ca", "1a", 0, 0, 0], ["Rh", "1c", 0.5, 0.5, 0.5], ["Rh", "1d", 0, 0, 0.5], ["Rh", "2g", 0, 0.5, 0.8552], ["Sb", "1b", 0.5, 0.5, 0], ["Sb", "2g", 0, 0.5, 0.6268]], "relaxed_in": "r²SCAN", "starting_structure": "a calculated one from the Alexandria database"}, "ground_state": {"method": "r²SCAN", "program": "our DFT code", "energy_above_hull_meV_per_atom": 23, "magnetic_order": "none"}, "notes_on_the_results": {"notes": ["Within 1.5 eV of the Fermi level the density of states, per eV and atom and averaged over about 0.1 eV, is highest (1.46) at the lower end of that range. Within 1.5 eV of the Fermi level it is lowest (0.27) at +1.45 eV."]}, "run_times": {"this_property": ["Our DFT code, r²SCAN single point with density of states, 2 runs (10 atoms, 256 k-points, 1,350-point k-mesh for the density of states): 39 to 48 s each on 16 vCPUs (AMD EPYC).", "Of these, the runs added for the analysis of the shells (methods run: r²SCAN) used 10 vCPU-minutes.", "Of these, the runs added for the analysis of the Fermi level (methods run: r²SCAN) used 13 vCPU-minutes.", "A calculation may also rest on runs that weren't added for it."]}}